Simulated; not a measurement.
{"formula": "C6H8Cl2CuN4", "space_group": "P-1", "property": "electric field gradients and quadrupole couplings", "method": {"name": "r²SCAN+rVV10", "program": "dft", "known_error": "In our tests on 74 crystals, none a known magnet or with a U, 83 quadrupole couplings lay typically 10% from the measured ones, but small ones can be far off, and in four salts with nearly degenerate d orbitals Fe's Mössbauer splittings were mostly 1.6 to 3 times too large."}, "notes": ["The gradients are for atoms at rest. Vzz is the tensor's principal value of largest size. A coupling is the size of eQVzz/h, for the isotope's tabulated quadrupole moment Q (Stone, IAEA, INDC(NDS)-0833, 2021). A site's number counts its element's sites in the structure's order.", "The gradients are those of the magnetic state, whose order, uneven filling of the orbitals or slight distortion can give a site a gradient or an asymmetry that the structure's symmetry forbids. Where it makes a site's atoms differ, the largest is given. An NQR line leaves out the hyperfine field of that order, which would split it.", "Our tests had no ²H, and no ¹⁴N in a molecule. Where water or a CH₃, NH₃ or NH₄ group turns, a measured coupling is an average, and can be far smaller.", "The remaining notes are on the crystal's structure and ground state.", "r²SCAN binds monovalent Cu in halides too weakly against divalent Cu and the metal, by 0.3 to 0.5 eV for each Cu atom in our tests against measurement. So it makes the real CuCl, CuBr and CuI unstable, and halides with less Cu too stable.", "Without a U, the gap in r²SCAN+rVV10 of a compound with moments on an open d shell can be several times too narrow.", "r²SCAN+rVV10 can choose the wrong magnetic order, or give one to a crystal that really has none."], "caution": "Some of these results are doubtful; see the notes after them.", "structure": {"cell": {"a": 3.705, "b": 8.806, "c": 13.63, "alpha": 86.62, "beta": 87.07, "gamma": 78.5}, "sites": [["Cu", "2i", -0.0003, 0.4986, 0.2502], ["C", "2i", 0.0313, 0.1672, 0.2009], ["C", "2i", 0.1098, 0.169, 0.5478], ["C", "2i", 0.1202, 0.0723, 0.1211], ["C", "2i", 0.2374, 0.1666, 0.0463], ["C", "2i", 0.2933, 0.1717, 0.6991], ["C", "2i", 0.31, 0.0766, 0.6197], ["N", "2i", 0.0103, 0.6911, 0.4156], ["N", "2i", 0.0905, 0.3096, 0.1765], ["N", "2i", 0.0964, 0.3123, 0.6767], ["N", "2i", 0.2151, 0.3064, 0.0822], ["H", "2i", 0.0393, 0.148, 0.4748], ["H", "2i", 0.0751, 0.8581, 0.7264], ["H", "2i", 0.1021, 0.9519, 0.1186], ["H", "2i", 0.1862, 0.5982, 0.4453], ["H", "2i", 0.294, 0.4024, 0.0502], ["H", "2i", 0.3335, 0.1465, 0.9715], ["H", "2i", 0.4163, 0.1481, 0.7697], ["H", "2i", 0.4476, 0.957, 0.6155], ["Cl", "2i", 0.3597, 0.6167, 0.1333], ["Cl", "2i", 0.3851, 0.6088, 0.6329]], "relaxed_in": "r²SCAN+rVV10", "starting_structure": "a measured one from the Crystallography Open Database"}, "values": {"sites": {"Cu": {"Vzz_1e21_V_per_m2": -11.3, "asymmetry": 0.08, "Vzz_axis": "at 90° to its shortest bond (to N)", "isotope": "63Cu", "quadrupole_coupling_size_MHz": 60.3, "highest_NQR_line_MHz": 30.2}, "C1": {"Vzz_1e21_V_per_m2": -2.43, "asymmetry": 0.59}, "C2": {"Vzz_1e21_V_per_m2": -2.61, "asymmetry": 0.21}, "C3": {"Vzz_1e21_V_per_m2": 1.35, "asymmetry": 0.37}, "C4": {"Vzz_1e21_V_per_m2": -2.61, "asymmetry": 0.25}, "C5": {"Vzz_1e21_V_per_m2": -2.3, "asymmetry": 0.57}, "C6": {"Vzz_1e21_V_per_m2": 1.27, "asymmetry": 0.33}, "N1": {"Vzz_1e21_V_per_m2": -6.17, "asymmetry": 0.97, "isotope": "14N", "quadrupole_coupling_size_MHz": 3.05, "highest_NQR_line_MHz": 3.03}, "N2": {"Vzz_1e21_V_per_m2": 7.19, "asymmetry": 0.36, "isotope": "14N", "quadrupole_coupling_size_MHz": 3.55, "highest_NQR_line_MHz": 2.99}, "N3": {"Vzz_1e21_V_per_m2": 7.22, "asymmetry": 0.38, "isotope": "14N", "quadrupole_coupling_size_MHz": 3.57, "highest_NQR_line_MHz": 3.02}, "N4": {"Vzz_1e21_V_per_m2": 6.06, "asymmetry": 0.98, "isotope": "14N", "quadrupole_coupling_size_MHz": 2.99, "highest_NQR_line_MHz": 2.98}, "H1": {"Vzz_1e21_V_per_m2": 2.95, "asymmetry": 0.06, "isotope": "2H", "quadrupole_coupling_size_MHz": 0.204, "highest_NQR_line_MHz": 0.156}, "H2": {"Vzz_1e21_V_per_m2": 2.97, "asymmetry": 0.06, "isotope": "2H", "quadrupole_coupling_size_MHz": 0.205, "highest_NQR_line_MHz": 0.157}, "H3": {"Vzz_1e21_V_per_m2": 2.93, "asymmetry": 0.06, "isotope": "2H", "quadrupole_coupling_size_MHz": 0.203, "highest_NQR_line_MHz": 0.155}, "H4": {"Vzz_1e21_V_per_m2": 3.3, "asymmetry": 0.14, "isotope": "2H", "quadrupole_coupling_size_MHz": 0.228, "highest_NQR_line_MHz": 0.179}, "H5": {"Vzz_1e21_V_per_m2": 3.3, "asymmetry": 0.14, "isotope": "2H", "quadrupole_coupling_size_MHz": 0.228, "highest_NQR_line_MHz": 0.179}, "H6": {"Vzz_1e21_V_per_m2": 2.96, "asymmetry": 0.06, "isotope": "2H", "quadrupole_coupling_size_MHz": 0.205, "highest_NQR_line_MHz": 0.157}, "H7": {"Vzz_1e21_V_per_m2": 2.94, "asymmetry": 0.07, "isotope": "2H", "quadrupole_coupling_size_MHz": 0.203, "highest_NQR_line_MHz": 0.156}, "H8": {"Vzz_1e21_V_per_m2": 2.97, "asymmetry": 0.06, "isotope": "2H", "quadrupole_coupling_size_MHz": 0.205, "highest_NQR_line_MHz": 0.157}, "Cl1": {"Vzz_1e21_V_per_m2": 10.4, "asymmetry": 0.21, "isotope": "35Cl", "quadrupole_coupling_size_MHz": 20.6, "highest_NQR_line_MHz": 10.4}, "Cl2": {"Vzz_1e21_V_per_m2": 10.2, "asymmetry": 0.37, "isotope": "35Cl", "quadrupole_coupling_size_MHz": 20.2, "highest_NQR_line_MHz": 10.3}}}, "ground_state": {"method": "r²SCAN+rVV10", "program": "dft", "energy_above_hull_meV_per_atom": 262, "magnetic_order": "ferromagnetic", "kind_of_order_is_decided_in_this_method": false}, "notes_on_the_results": {"notes": ["By Löwdin's projections, Cu's d orbitals hold 9.35 electrons, and dxy + dx²−y² − (dxz + dyz)/2 − dz² is −0.55, with z along the axis of Vzz. These counts move charge from anions to cations, so they compare only between sites with like neighbours, and to about 0.03 electron. A positive imbalance makes Vzz more positive, but uneven p orbitals, which aren't counted, often outweigh it.", "Where the asymmetry is near 1, Vzz's sign and axis say little.", "The remaining notes are on the crystal's structure and ground state.", "The magnetic order is undecided, since the lowest states are too close to rank with confidence.", "The gap depends on the order: in r²SCAN+rVV10 and on the same k-points, another state, with opposed spins and no net moment, has a gap that is 0.17 eV wider."]}, "run_times": {"this_property": ["r²SCAN+rVV10 single point with electric field gradients (42 atoms, 120 k-points, spin-polarised): 61 s on 16 vCPUs (AMD EPYC).", "r²SCAN+rVV10 single point (42 atoms, 120 k-points, spin-polarised): 98 s on 16 vCPUs (AMD EPYC).", "Together these used 42 vCPU-minutes."]}}